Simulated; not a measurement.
{"formula": "C12H14N2O", "space_group": "P2_1", "property": "relaxed structure and formation energy", "method": {"name": "r²SCAN+rVV10", "program": "dft", "known_error": "On molecular and organic crystals with hydrogen in our tests, none with a Hubbard U, it put 14 formation energies 0.1 eV per atom below their measured enthalpies, and made volumes 5% too small, on average. Its competing phases and elements may have used any of our builds. Put on one zero, their energies agreed within 0.13 meV per atom in nine of ten, but about one magnetic run in fifty ended in another state."}, "notes": ["The hull is built from a list of measured and predicted phases of these elements, in the same method. Most of those were relaxed by a learned potential and then loosely by DFT, which in a few left the potential's cell as it was.", "The formation energy leaves out zero-point energy, which matters with so much hydrogen.", "The cohesive energy is relative to free atoms, and not to free molecules.", "An organic compound can lie far above the hull and still keep, since its bonds change only over high barriers.", "The groups are judged by their atoms' distances, and leave out bonds to metals.", "A label such as C1 counts that element's sites, in the structure's order.", "The formation energy is relative to graphite, H₂ molecules, O₂ molecules and N₂ molecules.", "Our list of phases has no other structure of this formula, so none was compared.", "In a crystal of molecules, the gap in r²SCAN+rVV10 was typically 35 to 45% narrower than by G₀W₀ in our tests."], "structure": {"cell": {"a": 7.787, "b": 5.848, "c": 11.439, "beta": 90.06}, "sites": [["C", "2a", 0.02, 0, 0.3932], ["C", "2a", 0.063, 0.3407, 0.3188], ["C", "2a", 0.1095, 0.7994, 0.6711], ["C", "2a", 0.1687, 0.8899, 0.9902], ["C", "2a", 0.221, 0.0334, 0.0803], ["C", "2a", 0.244, 0.6758, 0.9768], ["C", "2a", 0.3284, 0.1075, 0.369], ["C", "2a", 0.3497, 0.9663, 0.1581], ["C", "2a", 0.3701, 0.6055, 0.0553], ["C", "2a", 0.4121, 0.2751, 0.454], ["C", "2a", 0.416, 0.1268, 0.2499], ["C", "2a", 0.4217, 0.749, 0.1457], ["H", "2a", 0.0482, 0.8337, 0.4295], ["H", "2a", 0.0709, 0.9475, 0.9294], ["H", "2a", 0.1336, 0.4858, 0.2858], ["H", "2a", 0.1645, 0.2021, 0.0884], ["H", "2a", 0.215, 0.9122, 0.6916], ["H", "2a", 0.2053, 0.565, 0.9053], ["H", "2a", 0.2847, 0.3764, 0.5923], ["H", "2a", 0.3429, 0.9337, 0.4025], ["H", "2a", 0.3875, 0.4502, 0.4237], ["H", "2a", 0.4038, 0.3033, 0.2197], ["H", "2a", 0.4312, 0.4406, 0.044], ["H", "2a", 0.4474, 0.5946, 0.7357], ["H", "2a", 0.4488, 0.7483, 0.5521], ["H", "2a", 0.4774, 0.1961, 0.7943], ["O", "2a", 0.3581, 0.2445, 0.5703], ["N", "2a", 0.1352, 0.5857, 0.6244], ["N", "2a", 0.1438, 0.1479, 0.3605]], "relaxed_in": "r²SCAN+rVV10", "before_relaxation": {"source": "a measured one from the Crystallography Open Database", "space_group": "P2_1", "cell": {"a": 8.021, "b": 6.069, "c": 11.629, "beta": 90.13}, "sites": [["C", "2a", 0.0262, 0, 0.3912], ["C", "2a", 0.0615, 0.3258, 0.3204], ["C", "2a", 0.1038, 0.7813, 0.6705], ["C", "2a", 0.1722, 0.8809, 0.9999], ["C", "2a", 0.2213, 0.0231, 0.0858], ["C", "2a", 0.2499, 0.6802, 0.9872], ["C", "2a", 0.3248, 0.1119, 0.3682], ["C", "2a", 0.3478, 0.9675, 0.1615], ["C", "2a", 0.3753, 0.6218, 0.0617], ["C", "2a", 0.4037, 0.2742, 0.4516], ["C", "2a", 0.4088, 0.1287, 0.2512], ["C", "2a", 0.4227, 0.764, 0.1488], ["H", "2a", 0.049, 0.8614, 0.4215], ["H", "2a", 0.0863, 0.9207, 0.9503], ["H", "2a", 0.1093, 0.4547, 0.2925], ["H", "2a", 0.1685, 0.1587, 0.0931], ["H", "2a", 0.1892, 0.8768, 0.6917], ["H", "2a", 0.2176, 0.5849, 0.9286], ["H", "2a", 0.2822, 0.3354, 0.5835], ["H", "2a", 0.345, 0.9632, 0.3979], ["H", "2a", 0.3752, 0.4229, 0.4281], ["H", "2a", 0.3927, 0.2769, 0.222], ["H", "2a", 0.4284, 0.4864, 0.0536], ["H", "2a", 0.4723, 0.607, 0.7383], ["H", "2a", 0.476, 0.7597, 0.552], ["H", "2a", 0.4935, 0.2218, 0.8003], ["O", "2a", 0.3512, 0.2413, 0.5664], ["N", "2a", 0.1263, 0.5757, 0.6257], ["N", "2a", 0.1444, 0.1432, 0.3603]]}}, "values": {"formation_energy_eV_per_atom": -0.111, "energy_above_hull_meV_per_atom": 169, "cohesive_energy_eV_per_atom": 4.86, "band_gap_eV": 4.34, "gap_is_direct": false, "least_direct_gap_eV": 4.41, "density_g_per_cm3": 1.29, "volume_Å3_per_atom": 8.98, "magnetic_order": "none", "covalent_groups_of_non_metals_per_formula_unit": {"C12H14N2O": 1}, "dimensions_of_bonding": 0, "is_polar": true, "nearest_neighbours_Å": {"H–O": 0.99, "C–H": 1.08, "C–N": 1.32, "C–C": 1.37}, "neighbours": {"C1": "1 H at 1.08 Å and 2 N at 1.32 and 1.35 Å (N–C–N 112°)", "C2 and C3": "1 H at 1.08 Å, 1 C at 1.37 Å and 1 N at 1.37 to 1.38 Å (C–C–N 106 to 110°)", "C4, C5, C6, C9 and C12": "1 H at 1.08 to 1.09 Å and 2 C at 1.39 to 1.40 Å (C–C–C 119 to 121°)", "C7": "1 H at 1.09 Å, 1 N at 1.46 Å and 2 C at 1.53 Å", "C8": "3 C (2 at 1.40 and 1 at 1.50 Å)", "C10": "2 H at 1.10 Å (107° apart), 1 O at 1.41 Å and 1 C at 1.53 Å (O–C–C 113°)", "C11": "2 H at 1.09 Å (107° apart) and 2 C at 1.50 and 1.53 Å (C–C–C 115°)", "H1, H2, H3, H4, H5, H6, H8, H9, H10, H11, H12, H13 and H14": "1 C at 1.08 to 1.10 Å", "H7": "1 O at 0.99 Å, facing 1 N at 1.73 Å (O–H···N 173°)", "O": "1 H at 0.99 Å and 1 C at 1.41 Å", "N1": "2 C at 1.32 and 1.37 Å (106° apart)", "N2": "3 C (1 at 1.35, 1 at 1.38 and 1 at 1.46 Å)"}, "lowest_mixture_of_other_formulas": [{"formula": "C", "share_of_atoms": 0.362}, {"formula": "CH4", "space_group": "I-43m", "share_of_atoms": 0.259, "formation_energy_eV_per_atom": -0.258, "structure_is_from": "the Materials Project"}, {"formula": "NH3·H2O", "space_group": "Pbca", "share_of_atoms": 0.241, "formation_energy_eV_per_atom": -0.675}, {"formula": "NH3", "space_group": "P2_13", "share_of_atoms": 0.138, "formation_energy_eV_per_atom": -0.365, "structure_is_from": "the Materials Project"}], "energy_above_that_mixture_meV_per_atom": 169}, "measured": ["Measured at an unlisted temperature: a = 8.021 Å, b = 6.069 Å, c = 11.629 Å and β = 90.13° (Yang et al., Acta Crystallographica E, 2008; COD 2217760). The relaxed volume is 8.0% smaller. In the measured cell, the relaxed fractional coordinates put every atom but H within 0.14 Å of its measured place, and every H within 0.32 Å. A measured place of H is often rough, above all where it was found with X-rays, which hardly see H and put it too near the atom that it is bonded to."], "notes_on_the_results": {"notes": ["DFT reaches this structure both by itself and after a learned potential has taken the relaxation's first steps. No distortion of lower symmetry was looked for, except any that an order of spins or orbitals brings, so the crystal may be unstable against one.", "Its volume ends 8% smaller than in the measured structure from which it began. The calculation leaves out thermal and zero-point expansion.", "The strongest bonds, judged by their lengths, form separate C₁₂H₁₄ON₂ groups, and the shortest contact between those is H–N at 1.73 Å. Between atoms other than H it is O–N at 2.72 Å.", "No moments survive from a start with parallel spins.", "The band gap is indirect, from Γ to a point near k = (0.01, 0.46, −0.43). The least direct gap lies at the zone-boundary point k = (0.5, 0, 0). Here k is in the reciprocal axes of the conventional cell."]}, "run_times": {"relaxation_and_ground_state": ["The learned potential PET-MAD, first guess at the structure, which DFT may not use (58 atoms): 29 s on 4 vCPUs (Intel Xeon).", "r²SCAN+rVV10 single point, 2 runs (58 atoms, 18 k-points, spin-polarised): 14 to 15 s each on 16 vCPUs (AMD EPYC).", "r²SCAN+rVV10 relaxation, 3 runs (58 atoms): from 22 s (80 k-points, 2 steps) to 34 s (18 k-points, 12 steps) on 16 vCPUs (AMD EPYC), summing to 82 s.", "r²SCAN+rVV10 single point with band energies, 4 runs (58 atoms, 18 k-points): from 11 s (bands at 15 k-points) to 31 s (bands at 59 k-points) on 16 vCPUs (AMD EPYC), summing to 77 s.", "Together these used 52 vCPU-minutes."]}}